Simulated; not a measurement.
{"material": "amorphous Ga₀.₇Nb₀.₃O₁.₈ on Si", "family": "amorphous insulators on silicon, germanium and other cubic channels", "design": {"channel": "Si", "host": "Ga", "guest": "Nb", "share": 0.3, "nitrogen": 0}, "what": "one periodic stack of amorphous Ga₀.₇Nb₀.₃O₁.₈ and Si(001), with two interfaces", "formula": "Ga31Nb13O95Si88", "method": "A stack is periodic, with two abrupt interfaces on Si(001), and has no native oxide, interlayer, hydrogen or fixed charge. The insulator has just enough extra anions to take the electrons of the faces' cut bonds. The insulator was melted and quenched between the faces by the learned potential PET-MAD, with every mass set to 25 u, under restraints that keep the channel whole, its back bonds free of anions, the anions apart and the film unpolarised. Then r²SCAN relaxed it for up to about eight steps at one k-point, with the channel's inner planes held, and lined up the two sides by the potentials at their atoms. The insulator's edges are medians over 6 cells of the glass alone, which PET-MAD quenched and r²SCAN relaxed. They are from PBE0 with 1/ε∞ of exact exchange, in one snapshot of PET-MAD's zero-point and 300 K vibrations. The channel's edges are HSE06's at r²SCAN's lattice, with the valence edge raised as spin–orbit coupling raises r²SCAN's. The code is our DFT code, but for the channel's lattice and spin–orbit shift and the glass's ε∞, which are VASP's.", "check_against_measurements": {"summary": "This method failed its check, against internal photoemission from one group on 12 channels and photoemission from seven groups on silicon. Between channels, a change in the insulator's conduction edge over the channel's valence edge was 0.68 eV off (root mean square), where 0.5 was allowed and predicting no change gives 0.70. A change of insulator was 0.69 eV off for electrons, against 0.64, and 0.87 for holes, against 0.92. Without silica, both were about twice as far off as predicting no change. Against internal photoemission, the conduction edges of insulators other than silica lay 0.5 eV too low on silicon, on average, and 0.5 eV too high on germanium. Barriers for holes were 0.7 eV too high on average, and Al₂O₃'s and HfO₂'s on silicon 0.9 to 2.3 eV too high. Nine of the alloy channels weren't compared, SiGe among them. The channel's gap, which the barrier for electrons subtracts, is unchecked, as are the density, the permittivity and the bonds.", "properties": {}}, "caveats": ["The potential feels no long-range field, and it sets where the ions near the interface end up, and so the interface's dipole. Melting eight pairs again in r²SCAN moved their mean barriers by up to 0.7 eV, and the standard errors leave that out.", "A stack has a gap if r²SCAN gives it over 0.3 eV at its one k-point. The others are averaged in, and the mean is unsound if they are the majority.", "By our own rule, a cell is partly crystallised if its cations' strongest Bragg peak is over half a perfect crystal's. Glassy ones have 0.15 to 0.4 of it, and some lie between.", "The hybrid's gaps of these glasses can miss those of real films by about 2 eV either way. Silica's is 9.9 eV against a measured 8.9 (Afanas'ev and Stesmans, 2000)."], "this_stack": {"electron_barrier_ev": 0.649, "hole_barrier_ev": 4.135, "r2scan_gap_at_one_k_point_ev": 0.763}, "mean_of_all_stacks": {"electron_barrier_ev": null, "hole_barrier_ev": null, "percent_with_a_gap": 30.0}, "partly_crystallised": false, "strongest_bragg_peak_of_the_cations": 0.203, "mean_atom_of_the_channel_faces": {"bonds_to_insulator_anions": 2.0, "bonds_to_insulator_cations": 0.0, "bonds_along_the_face": 0.0, "share_with_under_four_bonds": 0.0}, "largest_force_left_ev_angstrom": 0.108, "quench_ps": 14.1, "structure_from_learned_potential": {"lattice_angstrom": [[10.88, 0.0, 0.0], [0.0, 10.88, 0.0], [0.0, 0.0, 33.636]], "sites_fractional": [["Si", 0.0086, 0.0346, 0.4112], ["Si", 0.2259, 0.2337, 0.4054], ["Si", 0.0122, 0.5285, 0.4072], ["Si", 0.2222, 0.7284, 0.4028], ["Si", 0.5216, 0.0311, 0.4029], ["Si", 0.7258, 0.2381, 0.4046], ["Si", 0.5137, 0.5223, 0.4004], ["Si", 0.7202, 0.7298, 0.4063], ["Si", 0.1189, 0.3804, 0.3666], ["Si", 0.3716, 0.1307, 0.3643], ["Si", 0.1117, 0.88, 0.3683], ["Si", 0.368, 0.6273, 0.3621], ["Si", 0.6228, 0.3775, 0.3626], ["Si", 0.8707, 0.1292, 0.3657], ["Si", 0.6234, 0.8782, 0.3651], ["Si", 0.871, 0.6312, 0.3656], ["Si", 0.9983, 0.2522, 0.3248], ["Si", 0.2468, 0.9976, 0.3256], ["Si", 0.9969, 0.7534, 0.3247], ["Si", 0.2469, 0.4965, 0.3236], ["Si", 0.4981, 0.2513, 0.3231], ["Si", 0.7517, 0.9995, 0.3244], ["Si", 0.4982, 0.7535, 0.3237], ["Si", 0.753, 0.501, 0.3239], ["Si", 0.125, 0.125, 0.283], ["Si", 0.375, 0.375, 0.283], ["Si", 0.125, 0.625, 0.283], ["Si", 0.375, 0.875, 0.283], ["Si", 0.625, 0.125, 0.283], ["Si", 0.875, 0.375, 0.283], ["Si", 0.625, 0.625, 0.283], ["Si", 0.875, 0.875, 0.283], ["Si", 0.0, 0.0, 0.2426], ["Si", 0.25, 0.25, 0.2426], ["Si", 0.0, 0.5, 0.2426], ["Si", 0.25, 0.75, 0.2426], ["Si", 0.5, 0.0, 0.2426], ["Si", 0.75, 0.25, 0.2426], ["Si", 0.5, 0.5, 0.2426], ["Si", 0.75, 0.75, 0.2426], ["Si", 0.125, 0.375, 0.2022], ["Si", 0.375, 0.125, 0.2022], ["Si", 0.125, 0.875, 0.2022], ["Si", 0.375, 0.625, 0.2022], ["Si", 0.625, 0.375, 0.2022], ["Si", 0.875, 0.125, 0.2022], ["Si", 0.625, 0.875, 0.2022], ["Si", 0.875, 0.625, 0.2022], ["Si", 0.0, 0.25, 0.1617], ["Si", 0.25, 0.0, 0.1617], ["Si", 0.0, 0.75, 0.1617], ["Si", 0.25, 0.5, 0.1617], ["Si", 0.5, 0.25, 0.1617], ["Si", 0.75, 0.0, 0.1617], ["Si", 0.5, 0.75, 0.1617], ["Si", 0.75, 0.5, 0.1617], ["Si", 0.125, 0.125, 0.1213], ["Si", 0.375, 0.375, 0.1213], ["Si", 0.125, 0.625, 0.1213], ["Si", 0.375, 0.875, 0.1213], ["Si", 0.625, 0.125, 0.1213], ["Si", 0.875, 0.375, 0.1213], ["Si", 0.625, 0.625, 0.1213], ["Si", 0.875, 0.875, 0.1213], ["Si", 0.0023, 0.9978, 0.0796], ["Si", 0.2515, 0.2495, 0.0801], ["Si", 0.0016, 0.4988, 0.0799], ["Si", 0.2507, 0.7486, 0.081], ["Si", 0.5031, 0.9995, 0.079], ["Si", 0.7551, 0.2456, 0.0793], ["Si", 0.5041, 0.4959, 0.0844], ["Si", 0.7476, 0.7541, 0.0814], ["Si", 0.1302, 0.378, 0.0382], ["Si", 0.3777, 0.124, 0.0386], ["Si", 0.1209, 0.8617, 0.039], ["Si", 0.3896, 0.6262, 0.0455], ["Si", 0.6216, 0.3729, 0.0433], ["Si", 0.887, 0.1285, 0.0366], ["Si", 0.6336, 0.8806, 0.0371], ["Si", 0.8716, 0.6269, 0.0428], ["Si", 0.0454, 0.2244, 0.9958], ["Si", 0.2382, 0.9994, 0.0019], ["Si", 0.9681, 0.7592, 0.9973], ["Si", 0.2812, 0.495, 0.0042], ["Si", 0.4773, 0.2818, 0.0003], ["Si", 0.7813, 0.9869, 0.9959], ["Si", 0.5325, 0.7211, 0.0023], ["Si", 0.7318, 0.5131, 0.0055], ["O", 0.374, 0.9309, 0.8759], ["O", 0.9844, 0.1312, 0.6207], ["O", 0.1243, 0.7292, 0.5555], ["O", 0.4475, 0.2485, 0.6616], ["Ga", 0.5354, 0.5311, 0.7914], ["O", 0.9159, 0.2448, 0.5091], ["Ga", 0.9114, 0.8131, 0.6248], ["O", 0.8002, 0.4317, 0.9724], ["O", 0.0349, 0.2719, 0.9504], ["O", 0.7541, 0.2911, 0.8919], ["O", 0.2035, 0.3962, 0.8791], ["O", 0.4169, 0.0235, 0.7213], ["Ga", 0.6368, 0.4068, 0.8678], ["Ga", 0.3768, 0.373, 0.473], ["O", 0.9757, 0.117, 0.8012], ["Nb", 0.3065, 0.7195, 0.934], ["O", 0.4753, 0.3734, 0.8842], ["Ga", 0.8159, 0.4408, 0.9197], ["O", 0.6336, 0.6172, 0.9885], ["O", 0.6063, 0.3945, 0.8136], ["O", 0.8783, 0.8752, 0.9858], ["O", 0.022, 0.2653, 0.8699], ["O", 0.371, 0.6241, 0.8958], ["O", 0.9256, 0.8183, 0.8888], ["Ga", 0.4036, 0.9628, 0.5782], ["O", 0.8754, 0.6911, 0.5891], ["O", 0.2946, 0.7934, 0.4396], ["Ga", 0.0042, 0.6652, 0.9043], ["O", 0.7726, 0.1019, 0.5617], ["O", 0.2255, 0.9227, 0.504], ["Ga", 0.6968, 0.8156, 0.6658], ["Nb", 0.2522, 0.6943, 0.6947], ["O", 0.1941, 0.0698, 0.6733], ["O", 0.7425, 0.9792, 0.5002], ["O", 0.9351, 0.5003, 0.5263], ["Ga", 0.583, 0.23, 0.7957], ["O", 0.6197, 0.6728, 0.789], ["O", 0.7357, 0.0491, 0.9555], ["O", 0.124, 0.0435, 0.8968], ["O", 0.3811, 0.53, 0.8189], ["O", 0.717, 0.2114, 0.6409], ["O", 0.2373, 0.5311, 0.7148], ["O", 0.643, 0.8356, 0.718], ["O", 0.459, 0.4691, 0.4408], ["O", 0.3049, 0.2609, 0.7305], ["Ga", 0.0717, 0.8984, 0.8761], ["Nb", 0.7309, 0.7933, 0.77], ["O", 0.0683, 0.8627, 0.6255], ["O", 0.6168, 0.6236, 0.4128], ["Ga", 0.5502, 0.1977, 0.6228], ["O", 0.1407, 0.108, 0.9901], ["O", 0.8546, 0.738, 0.671], ["O", 0.9435, 0.4781, 0.4466], ["O", 0.1743, 0.9881, 0.7572], ["Ga", 0.4856, 0.8874, 0.7462], ["O", 0.4367, 0.4748, 0.7496], ["Ga", 0.9777, 0.9575, 0.7845], ["O", 0.4668, 0.1291, 0.8164], ["O", 0.7617, 0.7744, 0.4491], ["O", 0.1647, 0.7815, 0.9055], ["O", 0.7316, 0.1819, 0.812], ["Ga", 0.9705, 0.648, 0.5464], ["Nb", 0.5025, 0.9729, 0.8388], ["O", 0.9553, 0.0251, 0.4572], ["O", 0.623, 0.1335, 0.4169], ["Nb", 0.3763, 0.8812, 0.4809], ["Ga", 0.8253, 0.0942, 0.6153], ["Ga", 0.1108, 0.0298, 0.6267], ["Ga", 0.7152, 0.1271, 0.9091], ["Ga", 0.462, 0.228, 0.9116], ["O", 0.4626, 0.9806, 0.4444], ["O", 0.4571, 0.7452, 0.4983], ["O", 0.3876, 0.7932, 0.5761], ["Ga", 0.5597, 0.4056, 0.544], ["O", 0.3734, 0.387, 0.9871], ["O", 0.4729, 0.001, 0.5283], ["O", 0.4083, 0.3813, 0.5231], ["O", 0.1471, 0.4357, 0.7975], ["O", 0.3008, 0.1826, 0.9177], ["Ga", 0.3473, 0.4758, 0.8704], ["O", 0.6022, 0.93, 0.7862], ["O", 0.5569, 0.5564, 0.5695], ["O", 0.6765, 0.7457, 0.5431], ["O", 0.2702, 0.2777, 0.449], ["O", 0.7052, 0.534, 0.8918], ["O", 0.9383, 0.7727, 0.5087], ["Ga", 0.2285, 0.8575, 0.791], ["Ga", 0.1333, 0.2282, 0.9083], ["Ga", 0.7987, 0.8994, 0.8631], ["O", 0.782, 0.2955, 0.4445], ["O", 0.5344, 0.0389, 0.6037], ["O", 0.4536, 0.7568, 0.9623], ["Ga", 0.2174, 0.7926, 0.5982], ["O", 0.7916, 0.9358, 0.6338], ["O", 0.0686, 0.6144, 0.853], ["Nb", 0.8853, 0.0726, 0.5089], ["O", 0.5949, 0.4302, 0.687], ["O", 0.9643, 0.4944, 0.9023], ["O", 0.1049, 0.7637, 0.708], ["O", 0.8711, 0.4105, 0.6886], ["Nb", 0.2647, 0.0919, 0.7216], ["O", 0.2482, 0.5949, 0.9673], ["O", 0.1255, 0.1268, 0.4154], ["O", 0.2599, 0.6942, 0.6406], ["O", 0.2852, 0.9303, 0.9602], ["O", 0.2193, 0.69, 0.7775], ["O", 0.633, 0.8912, 0.8646], ["O", 0.244, 0.9719, 0.595], ["Nb", 0.0484, 0.4455, 0.8491], ["O", 0.3827, 0.7748, 0.7184], ["Nb", 0.4682, 0.3311, 0.7108], ["O", 0.559, 0.1106, 0.8878], ["Ga", 0.5081, 0.706, 0.5492], ["O", 0.5681, 0.2399, 0.7417], ["Ga", 0.7061, 0.6345, 0.5932], ["O", 0.7547, 0.4818, 0.6137], ["O", 0.8442, 0.6798, 0.7516], ["O", 0.9024, 0.384, 0.8232], ["Ga", 0.7667, 0.8078, 0.5014], ["Nb", 0.8824, 0.2081, 0.8353], ["O", 0.6207, 0.7274, 0.629], ["O", 0.6971, 0.4161, 0.5106], ["O", 0.5676, 0.2533, 0.5705], ["O", 0.0912, 0.8865, 0.8216], ["Ga", 0.284, 0.0136, 0.9124], ["Ga", 0.9411, 0.7664, 0.716], ["O", 0.54, 0.238, 0.9592], ["Nb", 0.2625, 0.5289, 0.7723], ["O", 0.839, 0.0644, 0.8749], ["Ga", 0.6063, 0.0863, 0.5512], ["O", 0.0026, 0.6815, 0.9586], ["O", 0.3905, 0.8798, 0.7978], ["O", 0.1226, 0.6266, 0.42], ["O", 0.8362, 0.8697, 0.8107], ["Ga", 0.0813, 0.8617, 0.5221], ["O", 0.9987, 0.9984, 0.5409], ["Nb", 0.8522, 0.3955, 0.4897], ["Nb", 0.7452, 0.3881, 0.6588], ["O", 0.8983, 0.9134, 0.7395]]}, "structure_after_r2scan": {"lattice_angstrom": [[10.88, 0.0, 0.0], [0.0, 10.88, 0.0], [0.0, 0.0, 33.636]], "sites_fractional": [["Si", 0.0091, 0.033, 0.4092], ["Si", 0.2257, 0.2319, 0.4046], ["Si", 0.0158, 0.5284, 0.4048], ["Si", 0.2241, 0.7276, 0.4009], ["Si", 0.5233, 0.0327, 0.4014], ["Si", 0.7272, 0.2381, 0.4029], ["Si", 0.5152, 0.5255, 0.3998], ["Si", 0.7222, 0.7313, 0.4051], ["Si", 0.1208, 0.379, 0.366], ["Si", 0.3714, 0.1305, 0.3639], ["Si", 0.1126, 0.8799, 0.3678], ["Si", 0.3699, 0.6279, 0.3611], ["Si", 0.6229, 0.3792, 0.3626], ["Si", 0.871, 0.1286, 0.3649], ["Si", 0.6244, 0.879, 0.3647], ["Si", 0.8718, 0.6313, 0.3651], ["Si", 0.9991, 0.252, 0.3242], ["Si", 0.2471, 0.9978, 0.325], ["Si", 0.9975, 0.7531, 0.3241], ["Si", 0.248, 0.4965, 0.323], ["Si", 0.4986, 0.2519, 0.3229], ["Si", 0.7518, 0.9994, 0.3236], ["Si", 0.4996, 0.7541, 0.3231], ["Si", 0.753, 0.5013, 0.3235], ["Si", 0.125, 0.125, 0.283], ["Si", 0.375, 0.375, 0.283], ["Si", 0.125, 0.625, 0.283], ["Si", 0.375, 0.875, 0.283], ["Si", 0.625, 0.125, 0.283], ["Si", 0.875, 0.375, 0.283], ["Si", 0.625, 0.625, 0.283], ["Si", 0.875, 0.875, 0.283], ["Si", 0.0, 0.0, 0.2426], ["Si", 0.25, 0.25, 0.2426], ["Si", 0.0, 0.5, 0.2426], ["Si", 0.25, 0.75, 0.2426], ["Si", 0.5, 0.0, 0.2426], ["Si", 0.75, 0.25, 0.2426], ["Si", 0.5, 0.5, 0.2426], ["Si", 0.75, 0.75, 0.2426], ["Si", 0.125, 0.375, 0.2022], ["Si", 0.375, 0.125, 0.2022], ["Si", 0.125, 0.875, 0.2022], ["Si", 0.375, 0.625, 0.2022], ["Si", 0.625, 0.375, 0.2022], ["Si", 0.875, 0.125, 0.2022], ["Si", 0.625, 0.875, 0.2022], ["Si", 0.875, 0.625, 0.2022], ["Si", 0.0, 0.25, 0.1617], ["Si", 0.25, 0.0, 0.1617], ["Si", 0.0, 0.75, 0.1617], ["Si", 0.25, 0.5, 0.1617], ["Si", 0.5, 0.25, 0.1617], ["Si", 0.75, 0.0, 0.1617], ["Si", 0.5, 0.75, 0.1617], ["Si", 0.75, 0.5, 0.1617], ["Si", 0.125, 0.125, 0.1213], ["Si", 0.375, 0.375, 0.1213], ["Si", 0.125, 0.625, 0.1213], ["Si", 0.375, 0.875, 0.1213], ["Si", 0.625, 0.125, 0.1213], ["Si", 0.875, 0.375, 0.1213], ["Si", 0.625, 0.625, 0.1213], ["Si", 0.875, 0.875, 0.1213], ["Si", 0.0027, 0.9965, 0.0797], ["Si", 0.2522, 0.2486, 0.0797], ["Si", 0.002, 0.4979, 0.0798], ["Si", 0.2507, 0.7481, 0.081], ["Si", 0.5028, 0.999, 0.0791], ["Si", 0.7547, 0.2451, 0.0796], ["Si", 0.505, 0.494, 0.0841], ["Si", 0.7487, 0.7521, 0.0814], ["Si", 0.1283, 0.3751, 0.0376], ["Si", 0.3778, 0.1222, 0.0379], ["Si", 0.1206, 0.8606, 0.0385], ["Si", 0.3871, 0.623, 0.0455], ["Si", 0.622, 0.3701, 0.0424], ["Si", 0.883, 0.1237, 0.0371], ["Si", 0.6313, 0.8772, 0.0376], ["Si", 0.8714, 0.6244, 0.0424], ["Si", 0.0392, 0.2181, 0.9975], ["Si", 0.2369, 0.9992, 0.0016], ["Si", 0.9671, 0.7587, 0.9978], ["Si", 0.2825, 0.4888, 0.0044], ["Si", 0.4782, 0.2777, 0.9997], ["Si", 0.7778, 0.9814, 0.9966], ["Si", 0.5314, 0.7173, 0.0034], ["Si", 0.7303, 0.5122, 0.0051], ["O", 0.3708, 0.9338, 0.8726], ["O", 0.0034, 0.1211, 0.6201], ["O", 0.1327, 0.7223, 0.5531], ["O", 0.4775, 0.2479, 0.6566], ["Ga", 0.5445, 0.519, 0.7879], ["O", 0.9278, 0.2408, 0.5069], ["Ga", 0.9249, 0.8036, 0.6237], ["O", 0.7957, 0.4316, 0.971], ["O", 0.0149, 0.2606, 0.9516], ["O", 0.7567, 0.2843, 0.8912], ["O", 0.2139, 0.4109, 0.874], ["O", 0.4381, 0.0102, 0.7174], ["Ga", 0.6418, 0.3988, 0.8662], ["Ga", 0.3801, 0.3711, 0.4715], ["O", 0.9864, 0.1073, 0.8064], ["Nb", 0.3093, 0.7133, 0.9351], ["O", 0.4791, 0.3724, 0.8827], ["Ga", 0.8199, 0.4351, 0.919], ["O", 0.6321, 0.6157, 0.9877], ["O", 0.6113, 0.383, 0.8118], ["O", 0.8763, 0.8725, 0.9847], ["O", 0.0323, 0.2632, 0.8716], ["O", 0.3815, 0.628, 0.8955], ["O", 0.9281, 0.8121, 0.8887], ["Ga", 0.4199, 0.9505, 0.5752], ["O", 0.8843, 0.6817, 0.5885], ["O", 0.2985, 0.7886, 0.4383], ["Ga", 0.005, 0.6594, 0.9053], ["O", 0.794, 0.0937, 0.5613], ["O", 0.2384, 0.9128, 0.5041], ["Ga", 0.7136, 0.8065, 0.6655], ["Nb", 0.2642, 0.6915, 0.6935], ["O", 0.2136, 0.0553, 0.6707], ["O", 0.7409, 0.9818, 0.5021], ["O", 0.9414, 0.4977, 0.5243], ["Ga", 0.5977, 0.2197, 0.7927], ["O", 0.6334, 0.6584, 0.7872], ["O", 0.726, 0.0409, 0.956], ["O", 0.1217, 0.0297, 0.8981], ["O", 0.3931, 0.5317, 0.8159], ["O", 0.7343, 0.2023, 0.6377], ["O", 0.2446, 0.5301, 0.7133], ["O", 0.6594, 0.8247, 0.7178], ["O", 0.4575, 0.473, 0.4401], ["O", 0.3263, 0.2499, 0.7249], ["Ga", 0.0769, 0.8849, 0.8756], ["Nb", 0.7404, 0.7826, 0.7704], ["O", 0.0816, 0.8534, 0.6217], ["O", 0.6185, 0.6257, 0.4132], ["Ga", 0.5714, 0.1863, 0.6164], ["O", 0.1396, 0.1065, 0.9871], ["O", 0.8735, 0.7342, 0.6714], ["O", 0.9499, 0.477, 0.445], ["O", 0.2009, 0.9875, 0.7565], ["Ga", 0.4988, 0.8771, 0.7452], ["O", 0.4452, 0.4637, 0.7466], ["Ga", 0.9763, 0.951, 0.7883], ["O", 0.4791, 0.1197, 0.8121], ["O", 0.7675, 0.7781, 0.4478], ["O", 0.1679, 0.7705, 0.9048], ["O", 0.7447, 0.1728, 0.8104], ["Ga", 0.9773, 0.6443, 0.5446], ["Nb", 0.5064, 0.9685, 0.838], ["O", 0.9528, 0.0185, 0.4555], ["O", 0.6229, 0.136, 0.4166], ["Nb", 0.3855, 0.8729, 0.4784], ["Ga", 0.8443, 0.0853, 0.6142], ["Ga", 0.1295, 0.0189, 0.6243], ["Ga", 0.7089, 0.1237, 0.9106], ["Ga", 0.4553, 0.2281, 0.9105], ["O", 0.466, 0.979, 0.4431], ["O", 0.4689, 0.7349, 0.4945], ["O", 0.4004, 0.7802, 0.5738], ["Ga", 0.5705, 0.3956, 0.5408], ["O", 0.375, 0.3832, 0.9861], ["O", 0.4845, 0.9857, 0.5253], ["O", 0.4164, 0.3807, 0.5214], ["O", 0.1519, 0.4394, 0.7953], ["O", 0.2937, 0.1799, 0.9159], ["Ga", 0.3598, 0.4843, 0.8682], ["O", 0.6134, 0.9187, 0.7852], ["O", 0.5691, 0.5478, 0.5668], ["O", 0.6846, 0.7426, 0.5422], ["O", 0.2727, 0.2754, 0.4482], ["O", 0.7153, 0.527, 0.8879], ["O", 0.9416, 0.7754, 0.5093], ["Ga", 0.2387, 0.8553, 0.7904], ["Ga", 0.1169, 0.2008, 0.9132], ["Ga", 0.8004, 0.8959, 0.8652], ["O", 0.788, 0.2937, 0.4429], ["O", 0.5547, 0.0258, 0.5989], ["O", 0.453, 0.7562, 0.9631], ["Ga", 0.2314, 0.782, 0.5952], ["O", 0.807, 0.9277, 0.6331], ["O", 0.0596, 0.6134, 0.8518], ["Nb", 0.8979, 0.0719, 0.508], ["O", 0.6227, 0.4241, 0.6892], ["O", 0.9707, 0.4882, 0.9029], ["O", 0.1212, 0.7707, 0.7063], ["O", 0.8971, 0.3947, 0.6818], ["Nb", 0.2865, 0.0811, 0.7184], ["O", 0.2498, 0.5845, 0.9657], ["O", 0.1241, 0.1267, 0.4159], ["O", 0.2718, 0.6889, 0.6393], ["O", 0.2856, 0.9287, 0.9597], ["O", 0.2268, 0.6882, 0.7762], ["O", 0.6346, 0.8872, 0.8646], ["O", 0.2618, 0.9609, 0.5932], ["Nb", 0.057, 0.4443, 0.8497], ["O", 0.3998, 0.7618, 0.7178], ["Nb", 0.4886, 0.3235, 0.7073], ["O", 0.5551, 0.1104, 0.8863], ["Ga", 0.518, 0.6944, 0.5447], ["O", 0.5842, 0.2285, 0.7387], ["Ga", 0.7141, 0.6262, 0.5916], ["O", 0.7611, 0.472, 0.6118], ["O", 0.8632, 0.6809, 0.7516], ["O", 0.9108, 0.3736, 0.8235], ["Ga", 0.7701, 0.8085, 0.4999], ["Nb", 0.8889, 0.2034, 0.8379], ["O", 0.6363, 0.7169, 0.6296], ["O", 0.7056, 0.4143, 0.5076], ["O", 0.586, 0.2388, 0.5641], ["O", 0.1005, 0.8806, 0.821], ["Ga", 0.2866, 0.0094, 0.9119], ["Ga", 0.958, 0.7712, 0.7163], ["O", 0.5377, 0.235, 0.9574], ["Nb", 0.2704, 0.527, 0.7707], ["O", 0.8367, 0.0602, 0.8772], ["Ga", 0.63, 0.0626, 0.545], ["O", 0.0025, 0.68, 0.959], ["O", 0.402, 0.8705, 0.7972], ["O", 0.1256, 0.6258, 0.4186], ["O", 0.8403, 0.8629, 0.8126], ["Ga", 0.0906, 0.8578, 0.5204], ["O", 0.019, 0.0016, 0.5377], ["Nb", 0.8605, 0.3927, 0.4869], ["Nb", 0.7618, 0.3768, 0.6565], ["O", 0.9126, 0.915, 0.7406]]}, "definitions": "The barrier for holes is the channel's valence edge less the insulator's, and that for electrons is the insulator's conduction edge less the channel's. By our own rule, the glass's valence edge passes over one filled level for every 20 anions, which in oxides usually puts it 0.2 to 0.7 eV under the highest, and with nitrogen can put it further. Its conduction edge passes over up to as many empty levels that are spread over fewer than ten atoms.", "notes_on_the_results": {"why_null": "Most of this design's stacks have no gap, so charge can cross their interfaces and pin the line-up. The mean barriers are left null, as are those of each stack with no gap."}, "run_times": ["r²SCAN and HSE06 on the channel's crystal in our DFT code (8 atoms): 26 s on 16 vCPUs (Intel Xeon).", "melt, quench and vibrations of the glass with PET-MAD, 6 runs (112 atoms): 2,828 to 3,188 s each on 4 vCPUs (AMD EPYC).", "r²SCAN relaxation of the glass in our DFT code, 6 runs (112 atoms): 239 to 652 s each on 16 vCPUs (AMD EPYC).", "levels of the glass in our DFT code, once with HSE06 and twice with dielectric-dependent PBE0, 6 runs (112 atoms): 345 to 724 s each on 16 vCPUs (AMD EPYC, Intel Xeon).", "melt and quench of the insulator on the channel with PET-MAD, 10 runs (227 atoms): 725 to 1,385 s each on 16 vCPUs (AMD EPYC, Intel Xeon).", "r²SCAN relaxation of the stack in our DFT code, 10 runs (227 atoms): 119 to 285 s each on 16 vCPUs (AMD EPYC, Intel Xeon)."]}